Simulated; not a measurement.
{"material": "A free film of monoclinic (P2₁/c) ZrO2 with (-111) faces, 6 layers of cations thick, at its crystal's own lattice, bare, doped with 1 × (1 Hf for Zr) in the cell", "series": ["A free film of monoclinic (P2₁/c) ZrO2 with (-111) faces, 6 layers of cations thick, at its crystal's own lattice, bare, doped with 1 × (a dopant's neutral group) in the cell. What changes is the dopant.", "A free film of ZrO2, 6 layers of cations thick, with 4 in each, at its crystal's own lattice, doped with 1 × (1 Hf for Zr) in the cell. What changes is the phase and its face."], "method": "Plane-wave PAW DFT in VASP 6.6.1, with static nuclei and a 600 eV cutoff, on a neutral periodic film of Zr23HfO48 with 14 Å of vacuum and a dipole correction. It was cut from the crystal's r²SCAN+rVV10 structure (indexed on a cell of 5.130, 5.234 and 5.291 Å at 90.0°, 99.1° and 90.0°), with a face of 6.760 × 7.328 Å at 63.6°. Energies are on a 1×2 k-mesh that is shifted off Γ. Levels are on a 2×2 one with Γ, which can miss a band's edge, and so are HSE06's energies, as differences from r²SCAN+rVV10's. One-shot HSE06 is HSE06's energy and levels on r²SCAN+rVV10's orbitals, without self-consistency. There is no vibrational energy, substrate or electrode. The cell has 24 cation sites, 4 in each layer, so the dopants aren't dilute. At each depth the learned potential PET-MAD, with an electrostatic term of ours, searched their sites and surroundings, from the undoped film's r²SCAN+rVV10 structure. The dopants stay in the named layers of cations, or for an anion beside them, and anything that only balances their charge may lie about a layer further. The middle is only 2 layers under a face's, so it isn't the bulk. It is both central layers, which dopants may share, so the sign of the vacuum's step there can depend on which the search took. r²SCAN+rVV10 relaxed the lowest few, with every atom free and steps from PET-MAD, and the other functionals' values are single points on the lowest that keeps the phase, or failing that the lowest. For the solution energy the undoped film takes up 1 cation of monoclinic HfO2 and gives off 1 cation of monoclinic ZrO2. By our own mark, a doped film keeps its phase if the bonds of the half of its cations that lie furthest from the dopants are, as vectors, within 0.16 Å of the undoped film's on average.", "known_errors": ["r²SCAN+rVV10's segregation energies, against 4 estimated from annealed surfaces (Y in ZrO2 and Al2O3, Ca in MgO and Mg in Al2O3): 143% off on average (our mark is 50%), and 3 are too large in size; 4 of 4 have the right sign. This missed our marks. Their trends across dopants, and the solution energies, are unchecked.", "The crystals' ionisation energies in HSE06, one-shot or self-consistent, against 9 from photoemission on oxides and GaN: 7% off on average (our mark is 10%), and 3 are too large in size; the changes between them are 71% off (mark 50%), and 24 of 27 go the right way. This missed our marks.", "A search with twice the effort, from another seed, found a lower form, by over 0.05 eV a cell, in 3 of 35 of the dopants' depths that keep their phase. The largest gain was 1.05 eV a cell, or 70% of their mean solution energy.", "In PBEsol, Quantum ESPRESSO's energies for each area differ from VASP's by 1.1% on average, in 82 of our bare films.", "On average over the 319 of our bare ZrO2 films that had both, one-shot HSE06 differs from self-consistent HSE06 by 0.2% in the energy for each area, +0.05 eV (+0.6%) in the ionisation energy and +0.12 eV (+2.4%) in the gap.", "A dopant's own empty level may be further off. One-shot gaps are wider than self-consistent ones by 10% in TiO2, 32% in CeO2, and within 5% of them in our other compounds that had both.", "A doped film often has several nearly tied forms, and which is lowest can change the vacuum's step by 1 eV, or as much as its whole size."], "thickness_at_the_crystal's_density_nm": 1.9, "segregation_energy_eV_per_Hf": {"about": "The film's energy with the dopants there, over that with them in its middle.", "in the top layer": {"r²SCAN+rVV10": 0.074, "r²SCAN": 0.069, "PBEsol": 0.06, "LDA": 0.06, "one-shot HSE06": 0.054, "methods_agree_on_the_sign": "yes"}, "in the second layer": {"r²SCAN+rVV10": -0.007, "r²SCAN": -0.001, "PBEsol": -0.002, "LDA": -0.008, "one-shot HSE06": 0.006, "methods_agree_on_the_sign": "too close to tell"}}, "about_the_edges": "Against the vacuum beside each face. The film's own edges are its last filled and first empty levels, wherever in the film they lie.", "the_undoped_film's_own_edges_eV": {"r²SCAN+rVV10": {"top": {"ionisation_energy": 6.85, "electron_affinity": 2.96}, "bottom": {"ionisation_energy": 6.85, "electron_affinity": 2.95}, "gap": 3.89}, "one-shot HSE06": {"top": {"ionisation_energy": 7.6, "electron_affinity": 2.52}, "bottom": {"ionisation_energy": 7.59, "electron_affinity": 2.52}, "gap": 5.08}}, "about_the_sites": "Coordinations are Hoppe's effective ones, with their weighted bond lengths, and charges are Bader's.", "with_the_dopants": {"in the top layer": {"search": "PET-MAD relaxed 177 starts, of which 0 left the phase, and r²SCAN+rVV10 relaxed 3. Of PET-MAD's starts, 3 came from the forms that like dopants or hosts take. The others ended +0.02 and +0.06 eV from this one.", "r²SCAN+rVV10_change_in_the_bonds_far_from_them_A": 0.0, "that_change_in_each_layer_from_the_top_A": [0.02, 0.01, 0.0, 0.0, 0.0, 0.0], "solution_energy_eV_per_Hf": {"r²SCAN+rVV10": 0.083, "r²SCAN": 0.073, "PBEsol": 0.068, "LDA": 0.078, "one-shot HSE06": 0.058, "methods_agree_on_the_sign": "yes"}, "change_from_the_undoped_film_in_the_top's_vacuum_over_the_bottom's_eV": {"r²SCAN+rVV10": 0.05, "r²SCAN": 0.05, "PBEsol": 0.05, "LDA": 0.05}, "the_film's_own_edges_eV": {"r²SCAN+rVV10": {"top": {"ionisation_energy": 6.87, "electron_affinity": 3.0}, "bottom": {"ionisation_energy": 6.82, "electron_affinity": 2.95}, "gap": 3.86}, "one-shot HSE06": {"top": {"ionisation_energy": 7.62, "electron_affinity": 2.57}, "bottom": {"ionisation_energy": 7.56, "electron_affinity": 2.51}, "gap": 5.05}}, "r²SCAN+rVV10_sites": [{"what": "Hf", "depth_under_the_top_layer_A": 0.23, "coordination": 6.0, "bond_A": 2.1, "bader_charge_e": 2.62}]}, "in the second layer": {"search": "PET-MAD relaxed 180 starts, of which 0 left the phase, and r²SCAN+rVV10 relaxed 1. Of PET-MAD's starts, 6 came from the forms that like dopants or hosts take.", "r²SCAN+rVV10_change_in_the_bonds_far_from_them_A": 0.01, "that_change_in_each_layer_from_the_top_A": [0.01, 0.01, 0.01, 0.01, 0.01, 0.01], "solution_energy_eV_per_Hf": {"r²SCAN+rVV10": 0.002, "r²SCAN": 0.003, "PBEsol": 0.005, "LDA": 0.009, "one-shot HSE06": 0.01, "methods_agree_on_the_sign": "too close to tell"}, "change_from_the_undoped_film_in_the_top's_vacuum_over_the_bottom's_eV": {"r²SCAN+rVV10": 0.02, "r²SCAN": 0.02, "PBEsol": 0.02, "LDA": 0.02}, "the_film's_own_edges_eV": {"r²SCAN+rVV10": {"top": {"ionisation_energy": 6.86, "electron_affinity": 2.96}, "bottom": {"ionisation_energy": 6.84, "electron_affinity": 2.94}, "gap": 3.9}, "one-shot HSE06": {"top": {"ionisation_energy": 7.61, "electron_affinity": 2.53}, "bottom": {"ionisation_energy": 7.59, "electron_affinity": 2.51}, "gap": 5.09}}, "r²SCAN+rVV10_sites": [{"what": "Hf", "depth_under_the_top_layer_A": 3.53, "coordination": 6.8, "bond_A": 2.129, "bader_charge_e": 2.66}]}, "in the middle": {"search": "PET-MAD relaxed 181 starts, of which 0 left the phase, and r²SCAN+rVV10 relaxed 1. Of PET-MAD's starts, 7 came from the forms that like dopants or hosts take.", "r²SCAN+rVV10_change_in_the_bonds_far_from_them_A": 0.0, "that_change_in_each_layer_from_the_top_A": [0.0, 0.01, 0.01, 0.0, 0.0, 0.0], "solution_energy_eV_per_Hf": {"r²SCAN+rVV10": 0.009, "r²SCAN": 0.004, "PBEsol": 0.008, "LDA": 0.017, "one-shot HSE06": 0.004, "methods_agree_on_the_sign": "too close to tell"}, "change_from_the_undoped_film_in_the_top's_vacuum_over_the_bottom's_eV": {"r²SCAN+rVV10": -0.03, "r²SCAN": -0.03, "PBEsol": -0.02, "LDA": -0.02}, "the_film's_own_edges_eV": {"r²SCAN+rVV10": {"top": {"ionisation_energy": 6.82, "electron_affinity": 2.91}, "bottom": {"ionisation_energy": 6.85, "electron_affinity": 2.93}, "gap": 3.92}, "one-shot HSE06": {"top": {"ionisation_energy": 7.57, "electron_affinity": 2.47}, "bottom": {"ionisation_energy": 7.6, "electron_affinity": 2.49}, "gap": 5.11}}, "r²SCAN+rVV10_sites": [{"what": "Hf", "depth_under_the_top_layer_A": 5.98, "coordination": 6.8, "bond_A": 2.13, "bader_charge_e": 2.65}]}}, "r²SCAN+rVV10_structure_with_the_dopants_in_the_second_layer": {"cell_A": [[6.76, 0.0, 0.0], [3.255, 6.566, 0.0], [0.0, 0.0, 32.3]], "fractional_positions": {"O": "0.4670 0.8612 0.7829; 0.8449 0.9938 0.7694; 0.3788 0.5052 0.7661; 0.0800 0.1726 0.7553; 0.8113 0.5348 0.7465; 0.4889 0.1790 0.7225; 0.0425 0.7031 0.7165; 0.3935 0.8345 0.7057; 0.7870 0.2441 0.6860; 0.1425 0.3563 0.6740; 0.6977 0.8811 0.6672; 0.3845 0.5287 0.6537; 0.1048 0.9078 0.6396; 0.7923 0.5483 0.6264; 0.3457 0.0785 0.6200; 0.7105 0.1988 0.6086; 0.0919 0.6002 0.5876; 0.4484 0.7260 0.5759; 0.0079 0.2486 0.5698; 0.6903 0.8970 0.5564; 0.4135 0.2708 0.5420; 0.0963 0.9189 0.5284; 0.6559 0.4415 0.5224; 0.0106 0.5677 0.5105; 0.3989 0.9653 0.4897; 0.7540 0.0910 0.4778; 0.3132 0.6143 0.4718; 0.9962 0.2622 0.4583; 0.7190 0.6360 0.4440; 0.4020 0.2843 0.4307; 0.9612 0.8069 0.4242; 0.3173 0.9332 0.4125; 0.7005 0.3347 0.3916; 0.0618 0.4554 0.3802; 0.6178 0.9823 0.3737; 0.3040 0.6267 0.3606; 0.0244 0.0043 0.3464; 0.7115 0.6517 0.3326; 0.2660 0.1757 0.3258; 0.6240 0.2887 0.3138; 0.0170 0.6973 0.2944; 0.3670 0.8294 0.2834; 0.9213 0.3537 0.2773; 0.5988 0.9979 0.2536; 0.3301 0.3597 0.2446; 0.0309 0.0274 0.2338; 0.5650 0.5388 0.2305; 0.9429 0.6716 0.2171", "Zr": "0.2112 0.8482 0.7556; 0.7251 0.2916 0.7469; 0.6753 0.8497 0.7387; 0.1656 0.3992 0.7384; 0.5065 0.2154 0.6571; 0.0242 0.6722 0.6502; 0.4636 0.7669 0.6442; 0.8099 0.5857 0.5598; 0.3344 0.0330 0.5514; 0.7700 0.1339 0.5464; 0.2936 0.5822 0.5387; 0.1159 0.9508 0.4614; 0.6398 0.3986 0.4539; 0.0750 0.5001 0.4488; 0.5996 0.9469 0.4404; 0.4200 0.3174 0.3643; 0.9453 0.7662 0.3559; 0.3851 0.8612 0.3498; 0.9031 0.3175 0.3428; 0.2443 0.1332 0.2615; 0.7345 0.6828 0.2612; 0.6854 0.2408 0.2528; 0.1988 0.6840 0.2444", "Hf": "0.9891 0.2165 0.6356"}}, "run_times": ["a crystal's r²SCAN+rVV10 relaxation in VASP, with steps from PET-MAD, 2 runs (12 atoms): 274 to 473 s each on 16 vCPUs (AMD EPYC).", "a search of the faces with the learned potential PET-MAD, 2 runs (72 atoms): 107 to 313 s each on 16 vCPUs (Intel Xeon).", "a film's r²SCAN+rVV10 relaxation in VASP, with steps from PET-MAD, 6 runs (72 atoms): 894 to 2,244 s each on 16 vCPUs (AMD EPYC, Intel Xeon).", "a search of the dopants' sites with the learned potential PET-MAD, 6 runs (72 atoms): 124 to 167 s each on 32 vCPUs (AMD EPYC).", "a search of the dopants' sites with the learned potential PET-MAD, 3 runs (72 atoms): 57 to 97 s each on 8 vCPUs (AMD EPYC, Intel Xeon).", "a film's single points in VASP, in r²SCAN+rVV10, r²SCAN, PBEsol and the LDA, with Bader's charges by critic2, 4 runs (72 atoms): 1,343 to 2,678 s each on 16 vCPUs (AMD EPYC, Intel Xeon).", "a film's one-shot HSE06 single point in VASP, after one in r²SCAN+rVV10, 4 runs (72 atoms): 1,086 to 1,270 s each on 32 vCPUs (AMD EPYC, Intel Xeon).", "a crystal's single points in VASP, in r²SCAN+rVV10, r²SCAN, PBEsol and the LDA, with Bader's charges by critic2 (12 atoms): 253 s on 8 vCPUs (AMD EPYC).", "a crystal's one-shot HSE06 single point in VASP, after one in r²SCAN+rVV10, 3 runs (12 atoms): 135 to 276 s each on 8 vCPUs (AMD EPYC).", "a crystal's single points in VASP, in r²SCAN+rVV10, r²SCAN, PBEsol and the LDA, with Bader's charges by critic2, 2 runs (12 atoms): 176 to 179 s each on 16 vCPUs (AMD EPYC)."]}